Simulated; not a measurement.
{"material": "amorphous Zn₆₂In₃₈ oxide", "nominal_atomic_percent": {"In": 17.35, "O": 54.34, "Zn": 28.31}, "how_its_cells_were_made": "The learned potential PET-MAD-S 1.6 cooled 6 melts of about 102 atoms (starting temperature 2900 to 3400 K) at 63 to 590 K/ps, with its pressure corrected to DFT's, to 45% of their starting temperature, and then to 300 K in a few ps. VASP, in r²SCAN+rVV10 without spin, then relaxed each glass's atoms and volume at 0 K. Springs kept the hot anions from pairing. So fast a quench leaves more disorder than a real glass has, and the composition may really crystallise or unmix.", "cell": "Number 1 of 6. One cell's values scatter about the glass's.", "atoms_in_the_cell": {"In": 18, "O": 56, "Zn": 29}, "structure": {"method": "A learned potential's quench, last relaxed in r²SCAN+rVV10 by our DFT code.", "cubic_cell_side_angstrom": 11.056, "positions_angstrom": {"In": [[2.11, 9.41, 10.22], [3.11, 8.2, 2.88], [6.02, 4.21, 6.87], [7.33, 0.87, 2.43], [9.45, 10.7, 10.74], [0.95, 5.04, 0.6], [3.61, 4.25, 9.38], [5.44, 10.04, 4.38], [4.95, 6.55, 5.44], [0.54, 2.3, 9.46], [8.51, 4.76, 9.5], [10.83, 0.86, 5.54], [7.08, 4.57, 3.13], [2.67, 9.56, 6.44], [8.94, 2.03, 7.85], [6.56, 1.91, 9.98], [2.56, 0.1, 1.86], [1.57, 2.74, 3.41]], "O": [[10.9, 1.23, 7.68], [3.58, 7.68, 6.74], [7.75, 3.39, 10.98], [5.4, 0.53, 8.82], [5.06, 5.78, 9.89], [4.93, 3.1, 10.54], [3.23, 5.64, 4.61], [4.15, 10.02, 2.58], [9.26, 6.37, 8.38], [3.41, 1.94, 2.53], [5.83, 0.98, 3.87], [0.33, 0.16, 10.15], [5.37, 4.33, 1.95], [2.49, 10.47, 8.33], [1.23, 5.72, 6.94], [9.09, 1.1, 1.32], [7.7, 6.7, 2.95], [6.52, 10.25, 6.31], [6.51, 8.4, 8.64], [7.16, 9.79, 2.99], [1.02, 0.7, 3.06], [7.31, 3.37, 8.3], [1.89, 5.31, 9.87], [9.75, 10.5, 4.25], [3.36, 6.62, 1.64], [9.19, 4.5, 2.33], [4.04, 4.66, 7.4], [6.0, 4.81, 4.84], [8.83, 8.26, 5.92], [8.79, 8.92, 9.99], [3.41, 10.93, 11.02], [6.26, 6.33, 7.08], [0.65, 8.42, 9.0], [10.95, 2.67, 4.64], [5.74, 8.39, 0.63], [10.65, 6.67, 0.49], [9.27, 5.11, 5.52], [7.72, 6.11, 10.99], [0.58, 10.07, 6.26], [1.91, 8.45, 4.57], [8.14, 0.6, 9.25], [10.3, 7.72, 3.45], [2.64, 2.68, 5.19], [8.67, 1.07, 6.06], [11.05, 3.22, 0.2], [10.1, 3.69, 8.52], [1.8, 4.45, 2.34], [1.78, 9.11, 1.33], [5.09, 7.98, 3.95], [3.34, 7.85, 9.56], [3.9, 10.95, 5.55], [7.9, 2.64, 3.6], [9.92, 9.63, 1.46], [5.57, 2.3, 6.19], [2.53, 2.46, 9.11], [6.04, 0.91, 0.8]], "Zn": [[3.65, 5.06, 2.76], [4.89, 7.27, 8.37], [1.97, 6.8, 5.57], [10.39, 0.18, 2.47], [4.24, 7.08, 0.04], [5.14, 0.58, 6.92], [10.98, 8.9, 4.85], [3.5, 0.84, 9.27], [6.87, 10.23, 8.43], [7.84, 7.47, 7.41], [9.54, 3.77, 4.16], [0.13, 8.17, 1.67], [4.71, 2.48, 1.3], [9.33, 3.03, 1.06], [10.13, 7.58, 9.7], [8.96, 6.76, 4.64], [0.45, 10.45, 8.24], [1.85, 6.81, 8.59], [6.13, 4.78, 0.14], [7.18, 7.91, 10.41], [5.12, 10.22, 0.76], [8.88, 9.0, 3.0], [4.22, 1.84, 4.59], [8.98, 6.23, 1.46], [8.34, 10.12, 5.67], [2.65, 4.27, 6.16], [7.12, 1.82, 5.17], [6.34, 7.95, 2.4], [10.39, 5.23, 7.11]]}}, "density": {"method": "The volume that VASP's r²SCAN+rVV10 gave after the learned potential's quench.", "known_error": "It was 4% from the measured density (root mean square) in 45 oxide glasses and dense films.", "g_per_cm3": 5.97}, "thermal_conductivity": {"method": "Calculated by the harmonic theory of Allen and Feldman, in r²SCAN+rVV10 without spin, by our plane-wave PAW DFT code. That relaxed the cell's atoms again at its volume, to 0.003 eV/Å, and found its force constants by perturbation theory, at 500 eV and Γ. They were interpolated to 4×4×4 wavevectors, with the long-ranged forces of the Born charges. A mode's diffusivity sums its couplings to the others by the heat flux, and we gave that sum's delta function a Gaussian's standard deviation of 0.89 meV, which is four spacings of the lower half of the modes. The modes have Bose–Einstein statistics, and the structure is frozen at every temperature. Anharmonicity, the long free paths of sound waves, any electrons' heat and a film's interfaces are left out.", "known_error": "It usually reads low, and it failed its check on films. For about 55 bulk oxide glasses at room temperature, it gave a median 0.8 of the measured value, and 0.65 to 1.1 for eight in ten. About a quarter of those were measured as diffusivities, which we multiplied by our own heat capacities. For 19 oxide and nitride films the median was 0.8 too, but that range was 0.5 to 1.6, and it predicted the changes between one laboratory's films no better than assuming none. In–Zn and In–Ga–Zn oxides read 0.45 to 0.75, and no oxide of Hf or Zr could be checked. Other temperatures are nearly unchecked, and the cold values can be much lower still, as Si₃N₄'s was at 100 K.", "at_300_k_w_per_m_k": 0.738, "along_x_y_and_z_at_300_k_w_per_m_k": [0.733, 0.753, 0.727], "by_temperature_w_per_m_k": {"100 K": 0.44, "150 K": 0.562, "200 K": 0.644, "250 K": 0.7, "300 K": 0.738, "400 K": 0.783, "500 K": 0.807, "600 K": 0.821}}, "dielectric_response": {"method": "Perturbation theory in r²SCAN+rVV10 by our DFT code, on a shifted 2×2×2 mesh, with the ions' part from the harmonic modes at Γ. One soft mode can dominate that part in a cell.", "known_error": "These weren't themselves checked against measurements. In 356 oxide cells both constants were a median 2% above those of a method in VASP, whose static constant erred by about 25% against measured oxides. That one was 1.6 to 1.8 times too high for five of nine films with much La or Zr, and only 0.4 to 0.6 of the four highest measured constants, those of Nb₂O₅, SrTa₂O₆, LaLuO₃ and a bismuth borate.", "electronic_dielectric_constant": 4.42, "static_dielectric_constant": 12.5, "mean_born_charges_e": {"In": 3.12, "O": -2.09, "Zn": 2.09}}, "notes_on_the_results": {"remarks": ["1 of the 6 melts showed Bragg peaks at first, and ended amorphous only when cooled again, faster."]}, "run_times": ["r²SCAN+rVV10 relaxation, perturbation theory with a field and Allen–Feldman sums in our DFT code (103 atoms): 930 s on 16 vCPUs (AMD EPYC)."]}